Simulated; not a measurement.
{"formula": "NiCuAs", "space_group": "P4/nmm", "property": "optical response and colour of a metal", "method": {"name": "r²SCAN", "program": "dft", "known_error": "In our tests on 21 metals, its reflectance near 633 nm missed the measured one by 4 percentage points in the median, but by 19 to 28 in copper, TiN and AuAl₂, and in an earlier test by 38 in VN."}, "notes": ["The spectrum is that of independent particles, without local fields or spin–orbit coupling. The free electrons' damping isn't calculated, but taken as 0.1 eV. The transitions between bands are smeared by 0.1 eV, and their lifetimes, which would smooth peaks and dips, are left out.", "A reflectance is a flat surface's at normal incidence, and the colour is that of its mirror reflection in daylight. They and ε are means over polarisations. The film is free-standing and has that mean ε, and the sunlight is AM1.5G. The sphere is far smaller than the wavelength, and a value for a range is a mean over photon energy. The dip is the lowest clear local minimum from 390 to 750 nm, and its place is only rough.", "r²SCAN puts the filled d bands of Cu too high, so any transitions from them begin too low, in a true metal by some tenths of an eV.", "The lowest plasmon is taken as the first energy at which ε₁ rises through zero with an ε₂ under 2, or under 5 if that zero is sharp. The strongest peak of energy loss can lie far higher. Over 8 eV ε₁ often grazes zero, so the plasmon can be many eV wide, and another zero could have counted. Its energy hasn't been tested against measurement."], "values": {"unscreened_plasma_energy_of_free_electrons_eV": 5.51, "least_unscreened_plasma_energy_over_polarisations_eV": 5.22, "polarisation_of_plasmon_and_onset": "none, as they are those of the mean ε", "lowest_plasmon_eV": 17.46, "interband_onset_eV": null, "reflectance_percent": {"450 nm": 43, "550 nm": 48, "633 nm": 54, "650 nm": 54}, "permittivity_at_633_nm": {"ε1": -4.0, "ε2": 14}, "dip_in_reflectance": {"wavelength_nm": 390, "reflectance_percent": 36}, "interband_ε2": {"0.5 eV": 55, "0.75 eV": 36, "1 eV": 20, "1.25 eV": 14, "1.5 eV": 17, "2 eV": 13, "3 eV": 9.0, "5 eV": 9.0}, "plasmonic_quality_−ε1/ε2_at_633_nm": 0.28, "colour_CIELAB": {"L*": 75, "a*": 2, "b*": 6, "C*": 7}, "sunlight_absorbed_by_an_opaque_piece_percent": 41, "daylight_through_a_10_nm_film_percent": 34, "width_of_hyperbolic_range_eV": 0.0, "absorption_of_a_small_sphere_in_water_um2_per_um3": {"400 to 700 nm": 21, "700 to 1350 nm": 7.3}, "mean_interband_ε2_from_800_to_2500_nm": 26}, "structure": {"origin_choice": 2, "cell": {"a": 3.738, "c": 5.693}, "sites": [["Ni", "2a", 0.75, 0.25, 0], ["Cu", "2c", 0.25, 0.25, 0.3093], ["As", "2c", 0.25, 0.25, 0.7332]], "relaxed_in": "r²SCAN", "starting_structure": "a calculated one from the Alexandria database"}, "ground_state": {"method": "r²SCAN", "program": "dft", "energy_above_hull_meV_per_atom": 67, "magnetic_order": "none"}, "notes_on_the_results": {"notes": ["The free electrons' plasma energy is 5.51 eV (5.6 across c and 5.2 along c). The mean ε₁ first rises through zero at 2.66 eV, but with an ε₂ of 11 that is too damped to count as a plasmon. The lowest zero that is sharp, or has little loss, is the plasmon at 17.46 eV.", "Up to 8 eV, the mean ε₂ of the transitions between bands has local peaks of 12 at 3.5 eV and 9.4 at 5.2 eV. It is already over 1 at 0.3 eV, the lowest energy that is looked at, so no onset is given. A clear window, in which it stays under 1 just above the plasmon, is looked for only where the plasmon lies under 5 eV.", "At 633 nm, by axis, ε is −6.7 + 16i across c and 1.4 + 11i along c. Depending on the polarisation, it reflects 60% across c and 42% along c, a contrast of 18 points.", "Between 0.5 and 5 eV, a small sphere of it in water absorbs with its most prominent peak at 2.96 eV, where its cross-section for each volume is 28 μm² per μm³ and ε is 0.32 + 8.8i for the polarisation that absorbs most. By 5 eV that cross-section has risen further, to 46. The sphere's plasmon needs ε₁ near −3.5 and a small ε₂.", "From 3.65 eV to 4.35 eV, ε₁ is negative for one polarisation and positive for another, and that is the widest of several such stretches. But to count as hyperbolic it has to be larger in size than ε₂ in both, and no such range is 0.05 eV wide. Within that stretch it comes nearest at 4.11 eV, where ε is −1.8 + 8.4i across c and 1.9 + 8.7i along c."]}, "run_times": {"this_property": ["r²SCAN single point with independent-particle optics (6 atoms, 720 k-points, 180-point k-mesh for the optics, 90 bands, k·p interpolation between the k-points): 49 s on 4 vCPUs (AMD EPYC)."]}}